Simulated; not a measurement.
{"formula": "Cs3Ce3SnSe8", "space_group": "R-3m", "property": "orbital make-up of the electronic states", "method": {"name": "r²SCAN+rVV10, with Löwdin's projections of the states", "program": "our DFT code", "known_error": "In our tests on 61 crystals, our DFT code and VASP agreed within 0.05 eV on a centre and 1 point on a share nine times in ten, but another choice of orbitals often changes a share by 10 to 60% of itself, and typically moves a centre by 0.1 eV, or by 0.3 for an early metal's d and 0.7 for a metal's p."}, "notes": ["Our DFT code projects the states on free atoms' orbitals, made orthogonal by Löwdin's method, and our own script averages over energy, so counts and shares are approximate.", "A shell's centre is the mean energy of the middle 80% of its filled states, over all its element's atoms, and its marks are the means around their 10% and 90% points. Its count includes its share of the bonds, so a formally empty shell has one too.", "Densities of states are of both spins, and are converged to about 5%, except beside narrow peaks and in dips. Those at the Fermi level are averaged over about 0.1 eV, so beside a steep edge they take in its tail.", "The empty d shell of Cs isn't projected on, though those of Ca, Sr and Ba are. So the other atoms' figures take in part of that weight, and can read up to about a fifth higher than they would beside one of those three.", "The rest of the states lies in shells that aren't named, such as most elements' outer s, or in no orbital, as between the atoms. Most metals' empty p shells aren't projected on, so their neighbours' counts and shares take in part of that weight.", "The d shell of Ce is wide enough to take in part of the neighbours' states, so its weight in the filled states and at the Fermi level can be too high.", "These states are calculated without spin–orbit coupling, which would split Ce 4f, Cs 5p, Se 4p and Sn 5p.", "The remaining notes are on the crystal's structure and ground state.", "r²SCAN leaves the 4f electron of trivalent Ce at the Fermi level, which can make an insulator a metal. A partly filled 4f shell has several states in r²SCAN, and a calculation can end in one that is up to 0.1 eV per atom above the lowest.", "r²SCAN+rVV10 can give a metal moments that are too large, or that the real one lacks, and can choose the wrong order."], "caution": "The crystal's structure or ground state is in some doubt; see the notes after the results.", "structure": {"cell": {"a": 8.544, "c": 25.35}, "sites": [["Cs", "9d", 0.5, 0, 0.5], ["Ce", "9e", 0.5, 0, 0], ["Sn", "3a", 0, 0, 0], ["Se", "6c", 0, 0, 0.27], ["Se", "18h", 0.1725, 0.8275, 0.6056]], "relaxed_in": "r²SCAN+rVV10", "starting_structure": "a calculated one from the Alexandria database"}, "values": {"filled_shells": {"Cs 5p": {"electrons_per_atom": 6.0, "centre_eV": -9.04, "lower_mark_eV": -9.4, "upper_mark_eV": -8.9}, "Ce 5d": {"electrons_per_atom": 1.8, "centre_eV": null, "lower_mark_eV": null, "upper_mark_eV": -1.7}, "Ce 4f": {"electrons_per_atom": 1.1, "centre_eV": -0.47, "lower_mark_eV": -1.9, "upper_mark_eV": 0.0}, "Sn 5s": {"electrons_per_atom": 1.5, "centre_eV": -6.86, "lower_mark_eV": -11.1, "upper_mark_eV": -1.7}, "Sn 5p": {"electrons_per_atom": 1.9, "centre_eV": null, "lower_mark_eV": null, "upper_mark_eV": -2.9}, "Se 4p": {"electrons_per_atom": 4.7, "centre_eV": -2.29, "lower_mark_eV": -3.6, "upper_mark_eV": -1.5}}, "states_at_the_fermi_level_per_eV_per_atom": 0.91, "mean_states_per_eV_per_atom_in_ranges_from_the_fermi_level": {"−1.5 to 0 eV": 0.37, "−0.3 to 0 eV": 0.57, "0 to 0.3 eV": 0.41, "0 to 1.5 eV": 0.59}, "shares_at_the_fermi_level_percent": {"Ce 4f": 89, "Se 4p": 5, "Sn 5s": 3, "Ce 5d": 2, "the rest": 1}, "states_at_the_fermi_level_per_eV_per_atom_of_its_element": {"Ce 5d": 0.099, "Ce 4f": 4.08, "Sn 5s": 0.41, "Sn 5p": 0.019, "Se 4p": 0.081}}, "ground_state": {"method": "r²SCAN+rVV10", "program": "our DFT code", "energy_above_hull_meV_per_atom": 51, "magnetic_order": "ferromagnetic", "kind_of_order_is_decided_in_this_method": false}, "notes_on_the_results": {"notes": ["Part of Ce 5d lies far down, among the s bands, which pull its lower mark down to −11.7 eV, and can pull its centre too, which comes out at −3.49 eV, so neither is given as a value.", "Part of Sn 5p lies far down, among the s bands, which pull its lower mark down to −12.5 eV, and can pull its centre too, which comes out at −4.87 eV, so neither is given as a value.", "Energies are from the Fermi level, and states are counted down to −12 eV, or −17 for Cs 5p, Ce 5d, Sn 5s, Sn 5p and Se 4p. A shell may have gaps between its marks, so its centre is a mean and needn't be a level. Weight in a distant band can pull a mark far out, and the centre too.", "Within 1.5 eV of the Fermi level the density of states, per eV and atom and averaged over about 0.1 eV, is highest (3.58) at the upper end of that range. Unaveraged, it is under 0.002, as in a gap or a very light band, from about −1.17 to −0.77 eV.", "The remaining notes are on the crystal's structure and ground state.", "The magnetic order is undecided, since the lowest states are too close to rank with confidence.", "The ground state's Fermi level lies about 0.4 eV below a gap of about 0.4 eV, with 2 holes between them for every 15 atoms."]}, "run_times": {"this_property": ["Our DFT code, r²SCAN+rVV10 single point with density of states (15 atoms, 5×5×5 k-mesh, 10×10×10 k-mesh for the density of states, spin-polarised): 10 min on 16 vCPUs (Intel Xeon)."]}}